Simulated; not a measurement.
{"formula": "KHg2(SO3)Cl3", "space_group": "Cmc2_1", "property": "infrared spectrum", "method": {"name": "r²SCAN+rVV10, from the harmonic vibrations at Γ and the Born charges, with the response to a field in r²SCAN", "program": "dft", "known_error": "In our tests of r²SCAN on 200 measured infrared and Raman lines of 41 crystals, half of the frequencies were within 1.6% and nine in ten within 7%, soft ones worst, but no intensity was compared with a measurement."}, "notes": ["By symmetry, the optical modes are 11A2, seen in Raman spectra alone; and 18A1 + 10B1 + 18B2, seen in both Raman and infrared spectra.", "Only a few kinds of bond are examined in naming a mode's motion, so it may also stretch others.", "The lines are at their harmonic, transverse frequencies. Stability away from Γ wasn't calculated. Intensities are areas, averaged over directions and for a mole of the formula as it's written. A relative one has the largest as 100, and is null where symmetry forbids the line. Brackets give the direction of the field that is absorbed. Only the main shares of the kinetic energy are given.", "The values leave out spin–orbit coupling.", "The remaining notes are on the crystal's structure and ground state.", "The gap in r²SCAN+rVV10 is typically 20 to 30% too narrow, by our tests."], "caution": "Some of these results are doubtful; see the notes after them.", "structure": {"cell": {"a": 5.812, "b": 21.421, "c": 6.776}, "sites": [["K", "4a", 0, 0.2359, 0], ["Hg", "4a", 0, 0.06, 0.4668], ["Hg", "4a", 0, 0.4001, 0.3641], ["S", "4a", 0, 0.1682, 0.5502], ["Cl", "4a", 0, 0.0522, 0.9426], ["Cl", "4a", 0, 0.3448, 0.6578], ["Cl", "4a", 0, 0.4645, 0.0849], ["O", "4a", 0, 0.2073, 0.3743], ["O", "8b", 0.2092, 0.1775, 0.671]], "relaxed_in": "r²SCAN+rVV10", "starting_structure": "a calculated one from the Materials Project"}, "values": {"infrared_active_lines": 46, "strongest_line_cm-1": 1117, "its_intensity_km_per_mol": 743, "total_intensity_km_per_mol": 3212, "highest_polar_longitudinal_frequency_cm-1": 1221, "lines": [{"frequency_cm-1": 13, "symmetry": "B1 (∥ a)", "relative_intensity": 4, "raman_active": true, "kinetic_energy": "K 47%, O 37%"}, {"frequency_cm-1": 28, "symmetry": "A2", "relative_intensity": null, "raman_active": true, "kinetic_energy": "Hg 51%, Cl 28%, O 15%"}, {"frequency_cm-1": 33, "symmetry": "A1 (∥ c)", "relative_intensity": 0, "raman_active": true, "kinetic_energy": "Hg 69%, Cl 23%"}, {"frequency_cm-1": 40, "symmetry": "A2", "relative_intensity": null, "raman_active": true, "kinetic_energy": "Hg 83%"}, {"frequency_cm-1": 41, "symmetry": "B2 (∥ b)", "relative_intensity": 0, "raman_active": true, "kinetic_energy": "Hg 84%"}, {"frequency_cm-1": 45, "symmetry": "B2 (∥ b)", "relative_intensity": 0, "raman_active": true, "kinetic_energy": "Hg 83%"}, {"frequency_cm-1": 46, "symmetry": "B1 (∥ a)", "relative_intensity": 0, "raman_active": true, "kinetic_energy": "Hg 95%"}, {"frequency_cm-1": 50, "symmetry": "A1 (∥ c)", "relative_intensity": 0, "raman_active": true, "kinetic_energy": "Hg 60%, Cl 23%"}, {"frequency_cm-1": 53, "symmetry": "A1 (∥ c)", "relative_intensity": 0, "raman_active": true, "kinetic_energy": "Hg 85%"}, {"frequency_cm-1": 55, "symmetry": "A2", "relative_intensity": null, "raman_active": true, "kinetic_energy": "Hg 53%, Cl 29%"}, {"frequency_cm-1": 58, "symmetry": "B2 (∥ b)", "relative_intensity": 0, "raman_active": true, "kinetic_energy": "Hg 78%"}, {"frequency_cm-1": 63, "symmetry": "B1 (∥ a)", "relative_intensity": 4, "raman_active": true, "kinetic_energy": "Cl 47%, Hg 22%"}, {"frequency_cm-1": 79, "symmetry": "B2 (∥ b)", "relative_intensity": 0, "raman_active": true, "kinetic_energy": "Cl 50%, K 22%"}, {"frequency_cm-1": 80, "symmetry": "A1 (∥ c)", "relative_intensity": 1, "raman_active": true, "kinetic_energy": "Cl 85%"}, {"frequency_cm-1": 82, "symmetry": "A1 (∥ c)", "relative_intensity": 0, "raman_active": true, "kinetic_energy": "Cl 48%, Hg 23%"}, {"frequency_cm-1": 82, "symmetry": "B2 (∥ b)", "relative_intensity": 0, "raman_active": true, "kinetic_energy": "Cl 72%"}, {"frequency_cm-1": 83, "symmetry": "A2", "relative_intensity": null, "raman_active": true, "kinetic_energy": "K 71%, O 17%"}, {"frequency_cm-1": 86, "symmetry": "A1 (∥ c)", "relative_intensity": 2, "raman_active": true, "kinetic_energy": "Cl 36%, K 22%, Hg 20%"}, {"frequency_cm-1": 90, "symmetry": "B2 (∥ b)", "relative_intensity": 5, "raman_active": true, "kinetic_energy": "Cl 73%"}, {"frequency_cm-1": 99, "symmetry": "A1 (∥ c)", "relative_intensity": 2, "raman_active": true, "kinetic_energy": "Cl 84%"}, {"frequency_cm-1": 100, "symmetry": "B1 (∥ a)", "relative_intensity": 0, "raman_active": true, "kinetic_energy": "O 47%, Cl 36%, S 15%"}, {"frequency_cm-1": 101, "symmetry": "A2", "relative_intensity": null, "raman_active": true, "kinetic_energy": "O 47%, Cl 32%, S 15%"}, {"frequency_cm-1": 101, "symmetry": "B1 (∥ a)", "relative_intensity": 17, "raman_active": true, "kinetic_energy": "Cl 83%"}, {"frequency_cm-1": 103, "symmetry": "A1 (∥ c)", "relative_intensity": 2, "raman_active": true, "kinetic_energy": "K 90%"}, {"frequency_cm-1": 112, "symmetry": "B2 (∥ b)", "relative_intensity": 0, "raman_active": true, "kinetic_energy": "Cl 81%"}, {"frequency_cm-1": 129, "symmetry": "B2 (∥ b)", "relative_intensity": 8, "raman_active": true, "kinetic_energy": "K 66%"}, {"frequency_cm-1": 130, "symmetry": "A2", "relative_intensity": null, "raman_active": true, "kinetic_energy": "O 69%, K 23%", "motion": "turns SO₃ groups"}, {"frequency_cm-1": 135, "symmetry": "A2", "relative_intensity": null, "raman_active": true, "kinetic_energy": "Cl 97%"}, {"frequency_cm-1": 144, "symmetry": "B1 (∥ a)", "relative_intensity": 5, "raman_active": true, "kinetic_energy": "O 60%, K 33%"}, {"frequency_cm-1": 146, "symmetry": "A2", "relative_intensity": null, "raman_active": true, "kinetic_energy": "Cl 89%"}, {"frequency_cm-1": 169, "symmetry": "B1 (∥ a)", "relative_intensity": 0, "raman_active": true, "kinetic_energy": "Cl 96%"}, {"frequency_cm-1": 179, "symmetry": "B2 (∥ b)", "relative_intensity": 0, "raman_active": true, "kinetic_energy": "K 62%, O 31%"}, {"frequency_cm-1": 187, "symmetry": "A1 (∥ c)", "relative_intensity": 11, "raman_active": true, "kinetic_energy": "K 55%, O 35%"}, {"frequency_cm-1": 207, "symmetry": "A1 (∥ c)", "relative_intensity": 1, "raman_active": true, "kinetic_energy": "O 60%, S 21%"}, {"frequency_cm-1": 214, "symmetry": "B2 (∥ b)", "relative_intensity": 3, "raman_active": true, "kinetic_energy": "O 63%, S 21%"}, {"frequency_cm-1": 222, "symmetry": "A1 (∥ c)", "relative_intensity": 0, "raman_active": true, "kinetic_energy": "O 64%, S 17%, Cl 16%"}, {"frequency_cm-1": 234, "symmetry": "B2 (∥ b)", "relative_intensity": 3, "raman_active": true, "kinetic_energy": "O 66%, S 16%"}, {"frequency_cm-1": 245, "symmetry": "B1 (∥ a)", "relative_intensity": 0, "raman_active": true, "kinetic_energy": "O 88%", "motion": "turns SO₃ groups"}, {"frequency_cm-1": 246, "symmetry": "A2", "relative_intensity": null, "raman_active": true, "kinetic_energy": "O 86%", "motion": "turns SO₃ groups"}, {"frequency_cm-1": 271, "symmetry": "A1 (∥ c)", "relative_intensity": 1, "raman_active": true, "kinetic_energy": "Cl 75%, Hg 16%", "motion": "stretches Hg–Cl"}, {"frequency_cm-1": 278, "symmetry": "B2 (∥ b)", "relative_intensity": 21, "raman_active": true, "kinetic_energy": "Cl 78%, Hg 18%", "motion": "stretches Hg–Cl"}, {"frequency_cm-1": 298, "symmetry": "A1 (∥ c)", "relative_intensity": 0, "raman_active": true, "kinetic_energy": "Cl 85%", "motion": "stretches Hg–Cl"}, {"frequency_cm-1": 306, "symmetry": "B2 (∥ b)", "relative_intensity": 0, "raman_active": true, "kinetic_energy": "Cl 97%", "motion": "stretches Hg–Cl"}, {"frequency_cm-1": 350, "symmetry": "B2 (∥ b)", "relative_intensity": 3, "raman_active": true, "kinetic_energy": "Cl 77%, Hg 23%", "motion": "stretches Hg–Cl"}, {"frequency_cm-1": 350, "symmetry": "A1 (∥ c)", "relative_intensity": 10, "raman_active": true, "kinetic_energy": "Cl 77%, Hg 22%", "motion": "stretches Hg–Cl"}, {"frequency_cm-1": 503, "symmetry": "B1 (∥ a)", "relative_intensity": 3, "raman_active": true, "kinetic_energy": "O 83%, S 17%", "motion": "bends SO₃ groups"}, {"frequency_cm-1": 504, "symmetry": "A2", "relative_intensity": null, "raman_active": true, "kinetic_energy": "O 83%, S 16%", "motion": "bends SO₃ groups"}, {"frequency_cm-1": 510, "symmetry": "A1 (∥ c)", "relative_intensity": 4, "raman_active": true, "kinetic_energy": "O 83%, S 17%", "motion": "bends SO₃ groups"}, {"frequency_cm-1": 515, "symmetry": "B2 (∥ b)", "relative_intensity": 0, "raman_active": true, "kinetic_energy": "O 83%, S 16%", "motion": "bends SO₃ groups"}, {"frequency_cm-1": 619, "symmetry": "B2 (∥ b)", "relative_intensity": 57, "raman_active": true, "kinetic_energy": "S 53%, O 45%", "motion": "bends SO₃ groups"}, {"frequency_cm-1": 633, "symmetry": "A1 (∥ c)", "relative_intensity": 2, "raman_active": true, "kinetic_energy": "S 50%, O 49%", "motion": "bends SO₃ groups"}, {"frequency_cm-1": 997, "symmetry": "B2 (∥ b)", "relative_intensity": 45, "raman_active": true, "kinetic_energy": "O 86%", "motion": "stretches S–O symmetrically"}, {"frequency_cm-1": 1006, "symmetry": "A1 (∥ c)", "relative_intensity": 15, "raman_active": true, "kinetic_energy": "O 84%, S 16%", "motion": "stretches S–O symmetrically"}, {"frequency_cm-1": 1117, "symmetry": "B1 (∥ a)", "relative_intensity": 100, "raman_active": true, "kinetic_energy": "O 57%, S 43%", "motion": "stretches S–O antisymmetrically"}, {"frequency_cm-1": 1117, "symmetry": "A2", "relative_intensity": null, "raman_active": true, "kinetic_energy": "O 57%, S 43%", "motion": "stretches S–O antisymmetrically"}, {"frequency_cm-1": 1204, "symmetry": "A1 (∥ c)", "relative_intensity": 73, "raman_active": true, "kinetic_energy": "O 59%, S 41%", "motion": "stretches S–O antisymmetrically"}, {"frequency_cm-1": 1214, "symmetry": "B2 (∥ b)", "relative_intensity": 25, "raman_active": true, "kinetic_energy": "O 59%, S 41%", "motion": "stretches S–O antisymmetrically"}]}, "ground_state": {"method": "r²SCAN+rVV10", "program": "dft", "energy_above_hull_meV_per_atom": 55, "magnetic_order": "none"}, "notes_on_the_results": {"notes": ["The Born charges, as means over directions and each element's atoms, are 1.41 for K, 1.74 for Hg, 3.14 for S, −1.05 for Cl and −1.62 for O. A line's dipole needn't follow from the mean Born charges, since their principal values run from 1.32 to 2.32 for Hg, from −1.78 to −0.50 for Cl and from −2.75 to −0.91 for O.", "The polar mode at 13 cm⁻¹ is so soft that a small error in the forces would move it far.", "The lowest vibration at Γ, at 13 cm⁻¹, is too near zero to tell whether the crystal would distort.", "The stiffness against its softest strain is too small, or too uncertain, to tell whether the structure is mechanically stable."]}, "run_times": {"this_property": ["r²SCAN+rVV10 finite-difference Γ-point phonons with their ground state (20 atoms, 24 k-points): 2.1 min on 16 vCPUs (AMD EPYC).", "r²SCAN DFPT permittivity and Born charges with their ground state (20 atoms, 24 k-points, further k-points of its own for the field's response): 30 s on 16 vCPUs (Intel Xeon).", "Together these used 41 vCPU-minutes."]}}